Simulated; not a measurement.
{"material": "A free film of tetragonal (P4₂/nmc) ZrO2 with (101) faces, 5 layers of cations thick, at its crystal's own lattice, with 4 × (O added as a peroxide) on each face of the cell", "series": ["A free film of tetragonal (P4₂/nmc) ZrO2 with (101) faces, 5 layers of cations thick, at its crystal's own lattice, with both faces ended alike. What changes is the ending.", "A free film of a compound in the phase tetragonal (P4₂/nmc) with (101) faces, 5 layers of cations thick, at its crystal's own lattice, with 4 × (O added as a peroxide) on each face of the cell. What changes is the compound.", "A free film of ZrO2 with faces that come from the fluorite cube's {111}, 5 layers of cations thick, at its crystal's own lattice, with 4 × (O added as a peroxide) on each face of the cell. What changes is the phase and its face.", "A free film of tetragonal (P4₂/nmc) ZrO2 with (101) faces, 5 layers of cations thick, at its crystal's own lattice, with n × (O added as a peroxide) on each face of the cell. What changes is the number n."], "method": "Plane-wave PAW DFT in VASP 6.6.1, with static nuclei and a 600 eV cutoff, on a neutral periodic film of Zr20O48 with 14 Å of vacuum and a dipole correction. It was cut from the crystal's r²SCAN+rVV10 structure (indexed on a cell of 3.595, 3.595 and 5.204 Å at 90.0°, 90.0° and 90.0°), with a face of 7.189 × 7.275 Å at 60.4°. Energies are on a 1×2 k-mesh that is shifted off Γ. Levels are on a 2×2 one with Γ, which can miss a band's edge, and so are HSE06's energies, as differences from r²SCAN+rVV10's. One-shot HSE06 is HSE06's energy and levels on r²SCAN+rVV10's orbitals, without self-consistency. There is no vibrational energy, substrate or electrode. The learned potential PET-MAD, with an electrostatic term of ours, relaxed 521 arrangements of a face on 1 cut of the crystal, with the inside held, and then 48 whole films. It also relaxed 11 starts made from the forms that like films take at another thickness or strain, in a smaller cell or in a like compound. With steps from PET-MAD, r²SCAN+rVV10 relaxed 7 structures, and this is the lowest that keeps the phase. The others ended +0.04, -0.07, -0.15, +0.51, +0.55 and +0.55 eV from it. No larger cell was searched, and no other phase unless this film or a like one fell into it. Every atom was free, with no symmetry. The other functionals' values are single points on that structure and on its crystal's. By our own marks, a film keeps its phase if at most a twentieth of its middle layers' bonds break, as few are new, and as vectors they lie within 0.3 Å of the crystal's on average, and keep 40% of the differences between their lengths. A bond that moves by over 1.2 Å counts as broken.", "known_errors": ["We have no measured energy for this sort of ending.", "The crystals' ionisation energies in HSE06, one-shot or self-consistent, against 9 from photoemission on oxides and GaN: 7% off on average (our mark is 10%), and 3 are too large in size; the changes between them are 71% off (mark 50%), and 24 of 27 go the right way. This missed our marks.", "A search with twice the effort, from another seed, found a lower form, by over 0.02 J/m², in 3 of 34 films with an ending or moved ions that keep their phase. The largest gain was 0.09 J/m², or 8% of their mean surface energy.", "The records give the forms so found, but a film with no such start may have missed as much.", "In PBEsol, Quantum ESPRESSO's energies for each area differ from VASP's by 1.1% on average, in 82 of our bare films.", "On average over the 319 of our bare ZrO2 films that had both, one-shot HSE06 differs from self-consistent HSE06 by 0.2% in the energy for each area, +0.05 eV (+0.6%) in the ionisation energy and +0.12 eV (+2.4%) in the gap."], "doubts": ["Some of these results are doubtful; see the notes after them."], "thickness_at_the_crystal's_density_nm": 1.48, "r²SCAN+rVV10_phase": "Of the 64 bonds that its middle has as cut, it has broken 0, and it has made 0 new. As vectors they lie 0.11 Å from the crystal's, and have 113% of the differences between their lengths. The coordination there is 6.5. So it keeps its phase. It is only metastable, as another film that was found lies 0.15 eV a cell (7 meV per cation) lower in r²SCAN+rVV10, at the same lattice. Of the 64 bonds that that one's middle has as cut, it has broken 6, and it has made 0 new. As vectors they lie 0.29 Å from the crystal's, and have 124% of the differences between their lengths. The coordination there is 6.3. So it narrowly fails our marks, and is counted as having left its phase, though it may only be a distorted form of that. Of the compound's crystals that we calculated, each turned and strained to fit, the nearest to its middle is tetragonal (P4₂/nmc), with the atoms a root-mean-square 0.22 Å off, and the next is cubic P-43m (the rhombohedral R3m phase before any strain), at 0.28 Å. That is no close fit.", "energies": {"about": "The film's energy over that of its crystal and the gases, for the area of its two faces, so it's their mean. The cell takes up 4 O2, as free molecules at 0 K.", "surface_energy_J_per_m2": {"r²SCAN+rVV10": 2.119, "r²SCAN": 2.021, "PBEsol": 1.722, "LDA": 1.536, "one-shot HSE06": 2.101, "spread_as_percent_of_the_main_value": 28}, "the_compound's_usual_phase": "monoclinic (P2₁/c)", "the_film's_energy_over_that_phase's_crystal_and_the_gases_meV_per_cation": {"r²SCAN+rVV10": 662.2, "r²SCAN": 653.5, "PBEsol": 567.5, "LDA": 490.7, "one-shot HSE06": 692.8}, "its_own_crystal's_part_of_that_meV_per_cation": {"r²SCAN+rVV10": 60.9, "r²SCAN": 79.8, "PBEsol": 78.7, "LDA": 54.7, "one-shot HSE06": 96.6}, "coverage": "8.80 × (O added as a peroxide) per nm²", "energy_of_the_change_from_the_bare_film_eV": {"for": "each (O added as a peroxide)", "r²SCAN+rVV10": 0.467, "r²SCAN": 0.555, "PBEsol": 0.377, "LDA": 0.089, "one-shot HSE06": 0.667, "methods_agree_on_the_sign": "yes"}}, "r²SCAN+rVV10_stress": {"about": "The film's stress beyond its crystal's, as the mean of its two faces. It's positive where a face would shrink, and x is along the cell's first axis.", "surface_stress_N_per_m": {"xx": -2.52, "yy": -0.13, "xy": -0.11}}, "levels_eV": {"the_top's_vacuum_over_the_bottom's": {"r²SCAN+rVV10": 0.14, "r²SCAN": 0.15, "PBEsol": 0.13, "LDA": 0.12}, "about_the_edges": "Against the vacuum beside each face. The film's own edges are its last filled and first empty levels, wherever in the film they lie. The crystal's edges are those of the bulk, placed by the mean potential at the middle layers' cations, so they leave out surface states and confinement.", "the_film's_own_edges": {"r²SCAN+rVV10": {"top": {"ionisation_energy": 7.44, "electron_affinity": 4.2}, "bottom": {"ionisation_energy": 7.29, "electron_affinity": 4.06}, "gap": 3.24}, "one-shot HSE06": {"top": {"ionisation_energy": 8.3, "electron_affinity": 3.62}, "bottom": {"ionisation_energy": 8.16, "electron_affinity": 3.47}, "gap": 4.68}}, "the_crystal's_edges": {"r²SCAN+rVV10": {"top": {"ionisation_energy": 8.03, "electron_affinity": 3.44}, "bottom": {"ionisation_energy": 7.89, "electron_affinity": 3.3}, "gap": 4.59}, "one-shot HSE06": {"top": {"ionisation_energy": 8.75, "electron_affinity": 2.96}, "bottom": {"ionisation_energy": 8.6, "electron_affinity": 2.81}, "gap": 5.79}}, "change_in_the_crystal's_ionisation_energy_from_the_bare_film_as_the_faces'_mean": {"r²SCAN+rVV10": 0.38, "one-shot HSE06": 0.38, "methods_agree_on_the_sign": "yes"}}, "r²SCAN+rVV10_structure": {"about": "Coordinations are Hoppe's effective ones, with their weighted bond lengths. An anion's charge is Bader's, with its hydrogens'. A face's anions are those down to 1.2 Å under its outer layer of cations.", "space_group_within_0.05_A": "P1", "its_cut_leaves_two_like_faces": true, "the_crystal": {"coordination": 6.7, "bond_A": 2.156, "bader_charge_e": 2.69, "anions": ["8 O on 4 cations at 2.23 Å, -1.34 e"]}, "layers_of_cations_from_the_top": {"coordination": [7.5, 6.2, 6.5, 6.1, 7.6], "bond_A": [2.156, 2.134, 2.151, 2.133, 2.158], "bader_charge_e": [2.64, 2.68, 2.69, 2.68, 2.64]}, "spacings_between_them_A": [3.063, 2.974, 3.002, 3.128], "their_changes_from_the_crystal's_percent": [3.6, 0.6, 1.5, 5.8], "each_face's_anions_and_any_foreign_ones_inside": {"top": ["2 O on 3 cations at 2.08 Å, -1.29 e", "2 O on 4 cations at 2.23 Å, -1.35 e", "6 O of a peroxide on 2 cations at 2.21 Å, -0.64 e", "2 O of a peroxide on 3 cations at 2.19 Å, -0.80 e"], "bottom": ["3 O on 3 cations at 2.10 Å, -1.29 e", "1 O on 4 cations at 2.18 Å, -1.35 e", "5 O of a peroxide on 2 cations at 2.19 Å, -0.65 e", "3 O of a peroxide on 3 cations at 2.24 Å, -0.72 e"]}, "cell_A": [[7.189, 0.0, 0.0], [3.595, 6.325, 0.0], [0.0, 0.0, 29.2]], "fractional_positions": {"O": "0.8595 0.1610 0.7602; 0.5250 0.6621 0.7576; 0.0400 0.5098 0.7542; 0.3427 0.6279 0.7491; 0.4795 0.1519 0.7475; 0.8475 0.7058 0.7407; 0.0173 0.1070 0.7233; 0.4533 0.0706 0.7030; 0.6251 0.3148 0.6842; 0.1237 0.7384 0.6781; 0.0450 0.3855 0.6717; 0.6089 0.6835 0.6699; 0.7665 0.9633 0.6369; 0.2451 0.9758 0.6363; 0.3189 0.3952 0.6243; 0.7966 0.4017 0.6060; 0.9457 0.6292 0.5821; 0.4203 0.6444 0.5787; 0.4730 0.0518 0.5726; 0.9670 0.0432 0.5701; 0.1033 0.2864 0.5310; 0.6049 0.2849 0.5298; 0.6488 0.7117 0.5206; 0.1368 0.7154 0.5172; 0.2791 0.9431 0.4831; 0.7748 0.9484 0.4773; 0.3080 0.3700 0.4711; 0.8188 0.3712 0.4664; 0.4251 0.6164 0.4301; 0.9538 0.6041 0.4260; 0.4790 0.0234 0.4191; 0.9992 0.0231 0.4149; 0.6168 0.2611 0.3890; 0.1425 0.2626 0.3710; 0.6494 0.6793 0.3643; 0.1724 0.6747 0.3613; 0.7269 0.9631 0.3272; 0.8624 0.2596 0.3240; 0.2935 0.9115 0.3202; 0.3769 0.3178 0.3075; 0.9781 0.5750 0.2968; 0.5319 0.5443 0.2763; 0.3283 0.3672 0.2579; 0.9122 0.5121 0.2545; 0.9945 0.9284 0.2541; 0.4158 0.9864 0.2487; 0.9792 0.1289 0.2401; 0.6253 0.9687 0.2398", "Zr": "0.8089 0.4468 0.7169; 0.7862 0.9941 0.7070; 0.3269 0.8525 0.7024; 0.2912 0.4169 0.6991; 0.1182 0.7643 0.6032; 0.1220 0.2642 0.6020; 0.6310 0.7436 0.6007; 0.6311 0.2511 0.5999; 0.4639 0.0723 0.5015; 0.4539 0.5866 0.5002; 0.9606 0.0781 0.4992; 0.9617 0.5759 0.4975; 0.3046 0.3988 0.4030; 0.7885 0.9130 0.3960; 0.8193 0.3845 0.3945; 0.3098 0.8882 0.3937; 0.2241 0.6741 0.2940; 0.1324 0.2293 0.2937; 0.6335 0.7563 0.2928; 0.6932 0.1902 0.2781"}}, "notes_on_the_results": {"doubts": ["A triplet of the film was tried, and didn't converge.", "No barrier towards the lower film was calculated, so this one may only rest on a shoulder on the way there."]}, "run_times": ["a crystal's r²SCAN+rVV10 relaxation in VASP, with steps from PET-MAD, 10 runs (12 to 24 atoms): 274 to 1,537 s each on 16 vCPUs (AMD EPYC, Intel Xeon).", "a search of the faces with the learned potential PET-MAD, 5 runs (60 to 68 atoms): 182 to 395 s each on 16 vCPUs (AMD EPYC, Intel Xeon).", "a film's r²SCAN+rVV10 relaxation in VASP, with steps from PET-MAD, 9 runs (60 to 68 atoms): 1,013 to 1,753 s each on 16 vCPUs (AMD EPYC, Intel Xeon).", "relaxations with the learned potential PET-MAD, 7 runs (60 to 68 atoms): 54 to 81 s each on 8 vCPUs (AMD EPYC, Intel Xeon).", "a film's single points in VASP, in r²SCAN+rVV10, r²SCAN, PBEsol and the LDA, with Bader's charges by critic2, 2 runs (60 to 68 atoms): 1,369 to 1,473 s each on 16 vCPUs (AMD EPYC).", "a film's single point in VASP, as a triplet, with no result: 8,069 s on 16 vCPUs (AMD EPYC).", "a film's one-shot HSE06 single point in VASP, after one in r²SCAN+rVV10, 2 runs (60 to 68 atoms): 1,284 to 1,802 s each on 16 vCPUs (AMD EPYC, Intel Xeon).", "a crystal's single points in VASP, in r²SCAN+rVV10, r²SCAN, PBEsol and the LDA, with Bader's charges by critic2 (12 atoms): 263 s on 8 vCPUs (AMD EPYC).", "a crystal's one-shot HSE06 single point in VASP, after one in r²SCAN+rVV10, 3 runs (12 atoms): 183 to 312 s each on 8 vCPUs (AMD EPYC).", "a crystal's single points in VASP, in r²SCAN+rVV10, r²SCAN, PBEsol and the LDA, with Bader's charges by critic2, 2 runs (12 atoms): 155 to 179 s each on 16 vCPUs (AMD EPYC).", "a molecule's r²SCAN+rVV10 relaxation in VASP, with steps from PET-MAD, and its single points in the other functionals (2 atoms): 832 s on 16 vCPUs (AMD EPYC).", "a crystal's r²SCAN+rVV10 relaxation in VASP, with steps from PET-MAD, 2 runs (12 atoms): 330 to 446 s each on 8 vCPUs (Intel Xeon)."]}